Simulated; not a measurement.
{"formula": "La2Au12Si7", "space_group": "P-3", "property": "Bader charges", "method": {"name": "r²SCAN, with Bader's analysis of the density", "program": "our DFT code", "known_error": "In our tests on over 100 crystals, our DFT code's and VASP's mean charges of an element differed by 0.01 e in the median, and by about 0.3 e at most, in perchlorates, where our DFT code's match a calculation with all the electrons."}, "notes": ["Sites are numbered by element in the order of the structure's list, and are given only where an element's atoms differ by 0.05 e or more.", "A Bader charge is not an oxidation state: in a salt it's usually smaller, and in an alloy it also counts how the atoms share the space.", "Our own script averages the atoms' charges, and gives any maximum of the density on a bond between two like atoms of a non-metal or metalloid to those atoms.", "Electrons between the atoms, as in an electride, count as an atom's unless the density has a maximum there.", "The values leave out spin–orbit coupling."], "structure": {"cell": {"a": 10.043, "c": 4.448}, "sites": [["La", "2d", "1/3", "2/3", 0.2612], ["Au", "6g", 0.0683, 0.4538, 0.7459], ["Au", "6g", 0.1233, 0.2612, 0.2926], ["Si", "1a", 0, 0, 0], ["Si", "6g", 0.1096, 0.7153, 0.7835]], "relaxed_in": "r²SCAN", "starting_structure": "a calculated one from the Alexandria database"}, "values": {"mean_charges_e": {"La": 1.68, "Au": -0.68, "Si": 0.69}, "charges_of_unlike_sites_e": {"Au1": -0.79, "Au2": -0.57}, "mean_basin_volumes_Å3": {"La": 21.2, "Au": 21.2, "Si": 13.1}}, "ground_state": {"method": "r²SCAN", "program": "our DFT code", "energy_above_hull_meV_per_atom": 71, "magnetic_order": "none"}, "run_times": {"this_property": ["Our DFT code, r²SCAN single point with Bader charges (21 atoms, 275 k-points): 33 s on 16 vCPUs (Intel Xeon)."]}}